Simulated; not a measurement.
{"formula": "Hf2N2S", "space_group": "P-3m1", "property": "point defect", "of": {"defect": "Al on Hf's site"}, "method": {"name": "r²SCAN supercell at one k-point, searched from several starting structures in PBEsol, corrected for its size, and set against HSE06's band edges", "program": "VASP 6.6.1, with our DFT code for the band edges and the permittivity, and pydefect 0.10.1 for the correction", "known_error": "Twenty-four acceptors' levels were 0.26 eV from measured ones on average, and mostly too deep; formation energies were 0.5 eV off for Schottky and Frenkel pairs, nearly all in halides, and a like calculation of neutral oxygen vacancies was 0.8 eV off."}, "notes": ["Charges from +1 to −1 were calculated, in a supercell of 60 atoms whose images lie 9.6 Å apart. There, at one mean-value k-point, away from Γ, VASP relaxed nine defect structures with PBEsol, and then, with r²SCAN, the best at each charge that the defect held. A relaxation stops, often at its first step in the second functional, once it is predicted to gain under 4 meV more in the first or 8 meV in the second, and that gain is counted. One that runs out of steps may have up to 50 meV left. The size correction (after Kumagai and Oba) uses a static permittivity of 21 to 25 by axis.", "N₂ is taken as no richer than at 1000 K and 1 bar, and all else is at 0 K.", "Only the nearest neighbours are listed, so longer bonds may be left out.", "The remaining notes are on the crystal's structure and ground state.", "A real form can lie above another if it is made at high pressure or temperature. DFT can also misrank two forms, as r²SCAN puts rutile above anatase, and hcp Co above bcc.", "The gap in r²SCAN is typically 20 to 30% too narrow, by our tests."], "caution": "Some of these results are doubtful; see the notes after them.", "values": {"host_band_gap_eV": 1.76, "stable_charges": [0, -1], "transition_levels": [{"charges": "0/-1", "above_valence_band_eV": 0.01, "below_conduction_band_eV": 1.75, "kind": "shallow acceptor"}], "formation_energy_with_fermi_level_at_valence_band_top_eV": {"0": 2.64, "-1": 2.65}, "formation_energy_with_fermi_level_in_mid_gap_eV": 1.77, "growth_for_these_energies": {"favours_the_defect": "most", "chemical_potentials_from_elements_at_0_K_eV": {"Al": -2.23, "Hf": -3.43}, "in_equilibrium_with": ["N₂ gas at 1000 K and 1 bar", "solid HfS₂ from the Materials Project", "solid AlN from the Materials Project"]}}, "structure": {"cell": {"a": 3.579, "c": 6.418}, "sites": [["Hf", "2d", "1/3", "2/3", 0.2966], ["N", "2d", "1/3", "2/3", 0.6342], ["S", "1a", 0, 0, 0]], "relaxed_in": "r²SCAN", "starting_structure": "a calculated one from the Materials Project"}, "ground_state": {"method": "r²SCAN", "program": "our DFT code", "energy_above_hull_meV_per_atom": 15, "magnetic_order": "none"}, "notes_on_the_results": {"notes": ["Aligned by the mean electrostatic potential, HSE06's valence-band top lies 0.36 eV below r²SCAN's, and its conduction-band bottom 0.21 eV above r²SCAN's, whose gap is 1.20 eV with the supercell's settings. These values leave out spin–orbit coupling, which hardly changes the ground state's gap. Unless it is said below, a deep level stays put while those edges move, so its depth changes by that edge's shift.", "The level (0/−1) is shallow: no deeper state of its hole was found by a search that began in PBEsol, and a hydrogen-like model with a calculated band mass of 0.43 free-electron masses binds it by roughly 0.011 eV.", "At a charge of −1, it has 4 N at 1.93 Å, where Hf had 4 N at 2.11 to 2.17 Å and 3 S at 2.81 Å (of which 3 S are now 3.23 Å away), and lies 0.4 Å off the site.", "With the Fermi level at the valence-band top, the formation energy is 3.64 eV at a charge of +1. By these runs that charge is never stable, and in a larger cell the defect may not keep it.", "The remaining notes are on the crystal's structure and ground state.", "The crystal lies 15 meV per atom above another structure of this formula, one built by analogy with a form of Zr₂N₂S, in space group P6_3/mmc."]}, "run_times": {"this_property": ["Our DFT code, r²SCAN single point (5 atoms, 196 k-points): 5 s on 4 vCPUs (AMD EPYC).", "Our DFT code, HSE06 single point (5 atoms, 243 k-points): 13 s on 16 vCPUs (AMD EPYC).", "Our DFT code, r²SCAN single point with band energies (5 atoms, 320 k-points, bands at 4 k-points): 5 s on 4 vCPUs (AMD EPYC).", "Our DFT code, r²SCAN DFPT Γ-point phonons, permittivity and Born charges with their ground state (5 atoms, 243 k-points, further k-points of its own for the field's response): 32 s on 4 vCPUs (AMD EPYC).", "pydefect, finite-size charge corrections, 10 runs: 2 to 3 s each on 4 vCPUs (AMD EPYC), summing to 24 s.", "Its runs, timed or not, include those on the perfect crystal, and any on an element, but not those behind its hull of competing phases."]}}